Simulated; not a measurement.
{"formula": "CsHgF2", "space_group": "P2_1/c", "property": "Bader charges", "method": {"name": "r²SCAN, with Bader's analysis of the density", "program": "our DFT code", "known_error": "In our tests on over 100 crystals, our DFT code's and VASP's mean charges of an element differed by 0.01 e in the median, and by about 0.3 e at most, in perchlorates, where our DFT code's match a calculation with all the electrons."}, "notes": ["A Bader charge is not an oxidation state: in a salt it's usually smaller, and in an alloy it also counts how the atoms share the space.", "Our own script averages the atoms' charges, and gives any maximum of the density on a bond between two like atoms of a non-metal or metalloid to those atoms.", "The values leave out spin–orbit coupling.", "The remaining notes are on the crystal's structure and ground state.", "The gap of a halide in r²SCAN is typically 25 to 35% too narrow, by our tests."], "structure": {"cell": {"a": 7.552, "b": 7.275, "c": 8.217, "beta": 119.22}, "sites": [["Cs", "4e", 0.1853, 0.0954, 0.2634], ["Hg", "4e", 0.3846, 0.5895, 0.3511], ["F", "4e", 0.1245, 0.7125, 0.1219], ["F", "4e", 0.4379, 0.1395, 0.6542]], "relaxed_in": "r²SCAN", "starting_structure": "a calculated one from the Alexandria database"}, "values": {"mean_charges_e": {"Cs": 0.9, "Hg": 0.66, "F": -0.78}, "mean_basin_volumes_Å3": {"Cs": 36.4, "Hg": 27.3, "F": 17.4}}, "ground_state": {"method": "r²SCAN", "program": "our DFT code", "energy_above_hull_meV_per_atom": 36, "magnetic_order": "none"}, "run_times": {"this_property": ["Our DFT code, r²SCAN single point with Bader charges (16 atoms, 5×5×5 k-mesh): 10 s on 16 vCPUs (Intel Xeon)."]}}